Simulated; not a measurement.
{"formula": "Sn(BF4)F", "space_group": "Cc", "property": "relaxed structure and formation energy", "method": {"name": "r²SCAN+rVV10", "program": "dft", "known_error": "On layered crystals in our tests, it missed measured formation enthalpies by 0.08 eV per atom and volumes by 1.9% on average; but in 131 F-rich crystals, r²SCAN+rVV10, mostly without a U, made every volume smaller than the measured one, by 6% on average. Its competing phases and elements may have used any of our builds. Put on one zero, their energies agreed within 0.13 meV per atom in nine of ten, but about one magnetic run in fifty ended in another state."}, "notes": ["DFT took every step of the relaxation. No distortion of lower symmetry was looked for, except any that an order of spins or orbitals brings, so the crystal may be unstable against one.", "The values with spin–orbit coupling rest on a further run, with no atom moved. All the others leave it out.", "The hull is built from a list of measured and predicted phases of these elements, in the same method. Most of those were relaxed by a learned potential and then loosely by DFT, which in a few left the potential's cell as it was.", "A label such as F1 counts that element's sites, in the structure's order.", "The gap of a halide in r²SCAN+rVV10 is typically 25 to 35% too narrow, by our tests."], "caution": "Some of these results are doubtful; see the notes after them.", "structure": {"cell": {"a": 11.044, "b": 6.628, "c": 5.572, "beta": 106.32}, "sites": [["Sn", "4a", 0, 0.217, 0], ["B", "4a", 0.2606, 0.309, -0.1227], ["F", "4a", 0.0541, 0.0404, 0.3234], ["F", "4a", 0.1512, 0.6354, 0.197], ["F", "4a", 0.2256, 0.2219, 0.0826], ["F", "4a", 0.3329, 0.5163, 0.4746], ["F", "4a", 0.3344, 0.1762, -0.2096]], "relaxed_in": "r²SCAN+rVV10", "before_relaxation": {"source": "a calculated one from the Alexandria database", "space_group": "Cc", "cell": {"a": 17.729, "b": 5.043, "c": 5.792, "beta": 98.82}, "sites": [["Sn", "4a", 0, 0.2128, 0], ["B", "4a", 0.2413, 0.2926, 0.1741], ["F", "4a", 0.0668, 0.0752, 0.3588], ["F", "4a", 0.1728, 0.3958, 0.1002], ["F", "4a", 0.2621, 0.0663, 0.086], ["F", "4a", 0.2882, 0.4154, 0.342], ["F", "4a", 0.4371, 0.4049, 0.1313]]}}, "values": {"formation_energy_eV_per_atom": -2.832, "energy_above_hull_meV_per_atom": 0, "cohesive_energy_eV_per_atom": 4.86, "band_gap_eV": 5.09, "gap_is_direct": false, "least_direct_gap_eV": 5.34, "density_g_per_cm3": 3.81, "volume_Å3_per_atom": 13.98, "magnetic_order": "none", "formation_energy_with_spin_orbit_eV_per_atom": -2.826, "band_gap_with_spin_orbit_eV": 5.02, "least_direct_gap_with_spin_orbit_eV": 5.26, "dimensions_of_bonding": 3, "is_polar": true, "nearest_neighbours_Å": {"B–F": 1.38, "Sn–F": 2.09}, "neighbours": {"Sn": "6 F (4 at 2.09 to 2.40 and 2 at 2.85 to 2.86 Å) [3 more F at 3.26 to 3.29 Å]", "B": "4 F (1 at 1.38, 1 at 1.39 and 2 at 1.43 Å)", "F1": "2 Sn at 2.09 and 2.14 Å (143° apart)", "F2": "1 B at 1.39 Å", "F3 and F4": "1 B at 1.43 Å and 1 Sn at 2.38 to 2.40 Å (B–F–Sn 111 to 153°)", "F5": "1 B at 1.38 Å and 1 Sn at 2.85 Å (B–F–Sn 125°)"}, "shortest_distances_of_other_pairs_Å": {"Sn–B": 3.2}, "lowest_mixture_of_other_formulas": [{"formula": "Sn(BF4)2", "space_group": "C2/m", "share_of_atoms": 0.524, "formation_energy_eV_per_atom": -2.913, "structure_is_from": "Alexandria"}, {"formula": "Sn2(BF4)F3", "space_group": "Pnma", "share_of_atoms": 0.476, "formation_energy_eV_per_atom": -2.733, "structure_is_from": "the Materials Project"}], "energy_above_that_mixture_meV_per_atom": -4}, "notes_on_the_results": {"notes": ["The crystal's relaxation moved far from the starting structure.", "Through its 6 F, Sn shares an edge with 1 B, and corners with 2 Sn (Sn–F–Sn 143°) and 2 B. Through its 4 F, B shares an edge with 1 Sn, and corners with 2 Sn.", "The crystal's strongest bonds, judged by their lengths, formed chains before its relaxation, and now form a three-dimensional network. A bond that joins them, B–F, has shortened from 3.56 to 1.43 Å.", "Started from a learned potential's guess instead, DFT relaxes the crystal into another form, which isn't clearly lower.", "The formation energy is relative to grey Sn, α-rhombohedral B and F₂ molecules.", "Another structure of this formula, one from our own calculations in space group P-1, lies 2 meV per atom below the crystal, which counts as a tie, and its volume is about 6% smaller.", "No moments survive from a start with parallel spins.", "The band gap is indirect, from Γ to the zone-boundary point k = (0.5, 0.5, −0.5). The least direct gap lies at the zone-boundary point k = (1, 0, 0). Here k is in the reciprocal axes of the conventional cell."]}, "run_times": {"relaxation_and_ground_state": ["The learned potential PET-MAD, first guess at the structure, which DFT may not use (14 atoms): 24 s on 4 vCPUs (AMD EPYC).", "r²SCAN+rVV10 single point, 3 runs (14 atoms): from 7 s (32 k-points) to 23 s (36 k-points, spin-polarised) on 4 vCPUs (AMD EPYC), summing to 53 s.", "r²SCAN+rVV10 single point (14 atoms, 196 k-points): 9 s on 16 vCPUs (Intel Xeon).", "r²SCAN+rVV10 relaxation, 7 runs (14 atoms): from 6 s (32 k-points, 2 steps) to 28 s (32 k-points, 24 steps) on 16 vCPUs (AMD EPYC), summing to 82 s.", "r²SCAN+rVV10 single point with band energies (14 atoms, 48 k-points, bands at 105 k-points): 11 s on 16 vCPUs (AMD EPYC).", "r²SCAN+rVV10 single point with band energies (14 atoms, 48 k-points, bands at 17 k-points): 11 s on 4 vCPUs (AMD EPYC).", "r²SCAN+rVV10+SOC single point with band energies (14 atoms, 32 k-points, bands at 11 k-points): 7 s on 16 vCPUs (AMD EPYC).", "Together these used 35 vCPU-minutes."]}}